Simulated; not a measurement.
{"formula": "EuMnSbF", "space_group": "P4/nmm", "property": "electric field gradients and quadrupole couplings", "method": {"name": "r²SCAN", "program": "dft", "known_error": "In our tests on 74 crystals, none a known magnet or with a U, 83 quadrupole couplings lay typically 10% from the measured ones, but small ones can be far off, and in four salts with nearly degenerate d orbitals Fe's Mössbauer splittings were mostly 1.6 to 3 times too large."}, "notes": ["The gradients are for atoms at rest. Vzz is the tensor's principal value of largest size. A coupling is the size of eQVzz/h, for the isotope's tabulated quadrupole moment Q (Stone, IAEA, INDC(NDS)-0833, 2021).", "Spin–orbit coupling is left out, which can move the gradients at and beside Eu and Sb. In our tests it moved some heavy elements' by next to nothing, and Bi's in Bi₂Se₃ by over half.", "We haven't compared a gradient at Eu with measurement, so the known error doesn't cover it.", "The gradients are those of the magnetic state, whose order, uneven filling of the orbitals or slight distortion can give a site a gradient or an asymmetry that the structure's symmetry forbids. Where it makes a site's atoms differ, the largest is given. An NQR line leaves out the hyperfine field of that order, which would split it.", "The remaining notes are on the crystal's structure and ground state.", "r²SCAN can make the volume of a compound of divalent Eu 5% too small.", "r²SCAN puts europium's filled 4f states too high, so the real gap may be much wider than r²SCAN's.", "With spin–orbit coupling a gap in r²SCAN is usually too narrow, so it needn't be nearer the real one than the gap without.", "r²SCAN can choose the wrong magnetic order, or give one to a crystal that really has none."], "caution": "The crystal's structure or ground state is in some doubt; see the notes after the results.", "structure": {"origin_choice": 2, "cell": {"a": 4.276, "c": 9.355}, "sites": [["Eu", "2c", 0.25, 0.25, 0.3578], ["Mn", "2a", 0.75, 0.25, 0], ["Sb", "2c", 0.25, 0.25, 0.818], ["F", "2b", 0.75, 0.25, 0.5]], "relaxed_in": "r²SCAN", "starting_structure": "a measured one from the Crystallography Open Database"}, "values": {"sites": {"Eu": {"Vzz_1e21_V_per_m2": 6.06, "asymmetry": 0.22, "isotope": "151Eu", "quadrupole_coupling_size_MHz": 132, "highest_NQR_line_MHz": 39.3}, "Mn": {"Vzz_1e21_V_per_m2": 0.77, "asymmetry": 0.32, "isotope": "55Mn", "quadrupole_coupling_size_MHz": 6.12, "highest_NQR_line_MHz": 1.8}, "Sb": {"Vzz_1e21_V_per_m2": -3.44, "asymmetry": 0.28, "Vzz_axis": "along c", "isotope": "121Sb", "quadrupole_coupling_size_MHz": 45.2, "highest_NQR_line_MHz": 13.4}, "F": {"Vzz_1e21_V_per_m2": -0.49, "asymmetry": 0.14}}}, "ground_state": {"method": "r²SCAN", "program": "dft", "energy_above_hull_meV_per_atom": 0, "magnetic_order": "antiferromagnetic", "kind_of_order_is_decided_in_this_method": false}, "notes_on_the_results": {"notes": ["By Löwdin's projections, Sb's p orbital along the axis of Vzz holds 1.43 electrons, and the two across it 1.39 each on average. These counts move charge from anions to cations, so they compare only between sites with like neighbours, and to about 0.03 electron. In our tests an imbalance of under 0.2 electron followed the gradient poorly.", "The remaining notes are on the crystal's structure and ground state.", "The magnetic order is undecided, since the lowest states are too close to rank with confidence.", "In its magnetic order, a distortion strains the crystal by up to 0.2%, which is averaged out in the structure that is given."]}, "run_times": {"this_property": ["r²SCAN single point with electric field gradients (8 atoms, 216 k-points, spin-polarised): 95 s on 4 vCPUs (AMD EPYC).", "r²SCAN single point (8 atoms, 216 k-points, spin-polarised): 97 s on 4 vCPUs (AMD EPYC).", "Together these used 13 vCPU-minutes."]}}